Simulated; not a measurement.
{"material": "amorphous La₀.₉Zn₀.₁O₁.₄₅ on Ga₂AsP", "family": "amorphous insulators on silicon, germanium and other cubic channels", "design": {"channel": "Ga2AsP", "host": "La", "guest": "Zn", "share": 0.1, "nitrogen": 0}, "what": "one periodic stack of amorphous La₀.₉Zn₀.₁O₁.₄₅ and Ga₂AsP(001), with two interfaces", "formula": "Ga48La42Zn5As20O80P20", "method": "A stack is periodic, with two abrupt interfaces on Ga₂AsP(001), and has no native oxide, interlayer, hydrogen or fixed charge. Both of the channel's faces end in Ga. The insulator has just enough extra anions to take the electrons of the faces' cut bonds. The channel is an unstrained, ordered cell of eight atoms, and not a random alloy. The insulator was melted and quenched between the faces by the learned potential PET-MAD, with every mass set to 25 u, under restraints that keep the channel whole, its back bonds free of anions, the anions apart and the film unpolarised. Then r²SCAN relaxed it for up to about eight steps at one k-point, with the channel's inner planes held, and lined up the two sides by the potentials at their atoms. The insulator's edges are medians over 6 cells of the glass alone, which PET-MAD quenched and r²SCAN relaxed. They are from PBE0 with 1/ε∞ of exact exchange, in one snapshot of PET-MAD's zero-point and 300 K vibrations. The channel's edges are HSE06's at r²SCAN's lattice, with the valence edge raised as spin–orbit coupling raises r²SCAN's. The code is our DFT code, but for the channel's lattice and spin–orbit shift and the glass's ε∞, which are VASP's.", "check_against_measurements": {"summary": "This method failed its check, against internal photoemission from one group on 12 channels and photoemission from seven groups on silicon. Between channels, a change in the insulator's conduction edge over the channel's valence edge was 0.68 eV off (root mean square), where 0.5 was allowed and predicting no change gives 0.70. A change of insulator was 0.69 eV off for electrons, against 0.64, and 0.87 for holes, against 0.92. Without silica, both were about twice as far off as predicting no change. Against internal photoemission, the conduction edges of insulators other than silica lay 0.5 eV too low on silicon, on average, and 0.5 eV too high on germanium. Barriers for holes were 0.7 eV too high on average, and Al₂O₃'s and HfO₂'s on silicon 0.9 to 2.3 eV too high. Nine of the alloy channels weren't compared, SiGe among them. The channel's gap, which the barrier for electrons subtracts, is unchecked, as are the density, the permittivity and the bonds.", "properties": {}}, "caveats": ["The potential feels no long-range field, and it sets where the ions near the interface end up, and so the interface's dipole. Melting eight pairs again in r²SCAN moved their mean barriers by up to 0.7 eV, and the standard errors leave that out.", "A stack has a gap if r²SCAN gives it over 0.3 eV at its one k-point. The others are averaged in, and the mean is unsound if they are the majority.", "By our own rule, a cell is partly crystallised if its cations' strongest Bragg peak is over half a perfect crystal's. Glassy ones have 0.15 to 0.4 of it, and some lie between.", "The hybrid's gaps of these glasses can miss those of real films by about 2 eV either way. Silica's is 9.9 eV against a measured 8.9 (Afanas'ev and Stesmans, 2000)."], "this_stack": {"electron_barrier_ev": 1.385, "hole_barrier_ev": 1.944, "r2scan_gap_at_one_k_point_ev": 1.585}, "mean_of_all_stacks": {"electron_barrier_ev": 1.378, "hole_barrier_ev": 1.951, "percent_with_a_gap": 100.0}, "partly_crystallised": false, "strongest_bragg_peak_of_the_cations": 0.271, "mean_atom_of_the_channel_faces": {"bonds_to_insulator_anions": 1.875, "bonds_to_insulator_cations": 0.0, "bonds_along_the_face": 0.0, "share_with_under_four_bonds": 0.125}, "largest_force_left_ev_angstrom": 0.145, "quench_ps": 13.8, "structure_from_learned_potential": {"lattice_angstrom": [[11.115, 0.0, 0.0], [0.0, 11.115, 0.0], [0.0, 0.0, 33.955]], "sites_fractional": [["Ga", 0.0439, 0.0515, 0.4055], ["Ga", 0.2101, 0.2016, 0.4031], ["Ga", 0.0036, 0.4573, 0.4149], ["Ga", 0.2721, 0.771, 0.4067], ["Ga", 0.4953, 0.9676, 0.4041], ["Ga", 0.7565, 0.2871, 0.4135], ["Ga", 0.5112, 0.5207, 0.405], ["Ga", 0.7293, 0.7258, 0.4145], ["P", 0.1303, 0.3681, 0.3664], ["As", 0.3837, 0.1212, 0.3681], ["P", 0.1258, 0.8804, 0.37], ["As", 0.3743, 0.63, 0.364], ["P", 0.6281, 0.384, 0.3679], ["As", 0.8635, 0.1279, 0.3707], ["P", 0.6333, 0.8601, 0.3665], ["As", 0.885, 0.6166, 0.3759], ["Ga", 0.9982, 0.2478, 0.3281], ["Ga", 0.2474, 0.9998, 0.3275], ["Ga", 0.0042, 0.7486, 0.331], ["Ga", 0.2441, 0.4989, 0.3267], ["Ga", 0.5082, 0.2522, 0.3281], ["Ga", 0.7473, 0.9995, 0.3282], ["Ga", 0.507, 0.7503, 0.3252], ["Ga", 0.754, 0.5062, 0.3288], ["P", 0.125, 0.125, 0.2864], ["As", 0.375, 0.375, 0.2864], ["P", 0.125, 0.625, 0.2864], ["As", 0.375, 0.875, 0.2864], ["P", 0.625, 0.125, 0.2864], ["As", 0.875, 0.375, 0.2864], ["P", 0.625, 0.625, 0.2864], ["As", 0.875, 0.875, 0.2864], ["Ga", 0.0044, 0.0, 0.2455], ["Ga", 0.2456, 0.25, 0.2455], ["Ga", 0.0044, 0.5, 0.2455], ["Ga", 0.2456, 0.75, 0.2455], ["Ga", 0.5044, 0.0, 0.2455], ["Ga", 0.7456, 0.25, 0.2455], ["Ga", 0.5044, 0.5, 0.2455], ["Ga", 0.7456, 0.75, 0.2455], ["P", 0.125, 0.375, 0.2046], ["As", 0.375, 0.125, 0.2046], ["P", 0.125, 0.875, 0.2046], ["As", 0.375, 0.625, 0.2046], ["P", 0.625, 0.375, 0.2046], ["As", 0.875, 0.125, 0.2046], ["P", 0.625, 0.875, 0.2046], ["As", 0.875, 0.625, 0.2046], ["Ga", 0.0044, 0.25, 0.1637], ["Ga", 0.2456, 0.0, 0.1637], ["Ga", 0.0044, 0.75, 0.1637], ["Ga", 0.2456, 0.5, 0.1637], ["Ga", 0.5044, 0.25, 0.1637], ["Ga", 0.7456, 0.0, 0.1637], ["Ga", 0.5044, 0.75, 0.1637], ["Ga", 0.7456, 0.5, 0.1637], ["P", 0.125, 0.125, 0.1228], ["As", 0.375, 0.375, 0.1228], ["P", 0.125, 0.625, 0.1228], ["As", 0.375, 0.875, 0.1228], ["P", 0.625, 0.125, 0.1228], ["As", 0.875, 0.375, 0.1228], ["P", 0.625, 0.625, 0.1228], ["As", 0.875, 0.875, 0.1228], ["Ga", 0.006, 0.9964, 0.081], ["Ga", 0.2454, 0.2515, 0.0811], ["Ga", 0.0019, 0.5016, 0.0808], ["Ga", 0.2479, 0.7476, 0.0808], ["Ga", 0.504, 0.0022, 0.0797], ["Ga", 0.7471, 0.246, 0.0802], ["Ga", 0.5024, 0.5005, 0.081], ["Ga", 0.7462, 0.7504, 0.0806], ["P", 0.1268, 0.3769, 0.0389], ["As", 0.3724, 0.1321, 0.0372], ["P", 0.1247, 0.8708, 0.0387], ["As", 0.3765, 0.6228, 0.0372], ["P", 0.6206, 0.3741, 0.0394], ["As", 0.8737, 0.1119, 0.0378], ["P", 0.6286, 0.8754, 0.0376], ["As", 0.87, 0.6239, 0.0381], ["Ga", 0.9879, 0.2596, 0.0025], ["Ga", 0.263, 0.9817, 0.9996], ["Ga", 0.0152, 0.7326, 0.9975], ["Ga", 0.2268, 0.5194, 0.9963], ["Ga", 0.5171, 0.2446, 0.9957], ["Ga", 0.7306, 0.0073, 0.9923], ["Ga", 0.493, 0.767, 0.9978], ["Ga", 0.7538, 0.4785, 0.9982], ["La", 0.837, 0.4165, 0.5735], ["O", 0.2869, 0.5442, 0.6256], ["La", 0.3359, 0.8623, 0.914], ["O", 0.8949, 0.7989, 0.7964], ["O", 0.1055, 0.3888, 0.704], ["O", 0.6861, 0.9237, 0.5188], ["La", 0.542, 0.2801, 0.6529], ["La", 0.3738, 0.714, 0.5846], ["O", 0.2863, 0.8479, 0.5355], ["O", 0.6854, 0.8879, 0.7368], ["O", 0.9259, 0.5725, 0.8881], ["O", 0.1898, 0.0823, 0.7898], ["O", 0.6781, 0.3977, 0.6166], ["O", 0.4296, 0.0717, 0.5193], ["O", 0.0357, 0.2151, 0.9518], ["La", 0.5286, 0.8873, 0.6571], ["O", 0.6167, 0.6183, 0.7227], ["O", 0.2602, 0.5768, 0.5414], ["La", 0.0983, 0.866, 0.8322], ["O", 0.5456, 0.7138, 0.9488], ["O", 0.7132, 0.5164, 0.9461], ["La", 0.3805, 0.6012, 0.6901], ["O", 0.0174, 0.0602, 0.624], ["O", 0.9512, 0.5668, 0.7636], ["O", 0.7276, 0.7373, 0.8611], ["O", 0.1801, 0.6604, 0.7027], ["O", 0.0533, 0.3894, 0.6036], ["La", 0.8858, 0.3874, 0.7306], ["La", 0.6476, 0.1033, 0.7366], ["La", 0.8549, 0.6018, 0.8257], ["O", 0.2276, 0.6751, 0.4475], ["La", 0.9049, 0.3806, 0.9195], ["O", 0.1648, 0.6478, 0.8248], ["O", 0.9723, 0.909, 0.7079], ["La", 0.4126, 0.0384, 0.8241], ["La", 0.2717, 0.3928, 0.5755], ["O", 0.0514, 0.7638, 0.6336], ["O", 0.422, 0.4518, 0.4458], ["La", 0.1475, 0.7138, 0.5086], ["O", 0.9927, 0.0539, 0.4568], ["O", 0.5233, 0.8322, 0.7988], ["O", 0.3784, 0.5796, 0.7631], ["La", 0.5546, 0.5112, 0.5034], ["La", 0.6963, 0.5879, 0.6522], ["O", 0.4317, 0.3819, 0.7014], ["O", 0.0941, 0.4642, 0.4613], ["O", 0.3478, 0.6557, 0.894], ["O", 0.4616, 0.1443, 0.7609], ["O", 0.3198, 0.2122, 0.8659], ["O", 0.5651, 0.0195, 0.4495], ["O", 0.3016, 0.8715, 0.8395], ["O", 0.9359, 0.8027, 0.9564], ["O", 0.9229, 0.1822, 0.6953], ["La", 0.5604, 0.449, 0.7587], ["O", 0.4358, 0.3613, 0.5283], ["O", 0.2538, 0.3541, 0.7948], ["O", 0.6761, 0.3148, 0.718], ["O", 0.7635, 0.9726, 0.939], ["La", 0.3922, 0.6793, 0.8257], ["O", 0.1171, 0.6232, 0.9724], ["O", 0.4732, 0.2885, 0.9443], ["La", 0.2476, 0.2547, 0.9332], ["O", 0.8239, 0.9222, 0.5927], ["La", 0.0044, 0.9887, 0.9295], ["La", 0.7853, 0.7299, 0.5223], ["Zn", 0.2589, 0.4974, 0.4526], ["O", 0.4762, 0.9892, 0.889], ["O", 0.7644, 0.7942, 0.6605], ["La", 0.0574, 0.2358, 0.4872], ["O", 0.3834, 0.8706, 0.4294], ["Zn", 0.668, 0.9428, 0.5738], ["O", 0.6245, 0.1287, 0.9795], ["O", 0.8379, 0.6126, 0.5943], ["O", 0.7839, 0.8064, 0.4568], ["O", 0.7796, 0.2533, 0.888], ["O", 0.974, 0.2699, 0.7865], ["O", 0.3766, 0.874, 0.9815], ["O", 0.156, 0.1533, 0.5431], ["O", 0.8124, 0.0746, 0.7776], ["O", 0.1831, 0.0965, 0.7], ["O", 0.8783, 0.5509, 0.6839], ["La", 0.758, 0.728, 0.928], ["O", 0.1184, 0.8237, 0.8962], ["La", 0.1609, 0.537, 0.7651], ["La", 0.8533, 0.7438, 0.7274], ["O", 0.758, 0.511, 0.5216], ["La", 0.8479, 0.0039, 0.6593], ["La", 0.2923, 0.2312, 0.7393], ["O", 0.6275, 0.0982, 0.8326], ["La", 0.3278, 0.0508, 0.5762], ["O", 0.2497, 0.2389, 0.4542], ["La", 0.0928, 0.2288, 0.655], ["La", 0.4771, 0.8821, 0.4977], ["La", 0.9954, 0.0083, 0.5578], ["La", 0.4533, 0.2191, 0.475], ["O", 0.112, 0.3721, 0.8894], ["O", 0.7441, 0.4318, 0.7946], ["O", 0.5127, 0.6829, 0.6377], ["O", 0.8885, 0.1497, 0.5233], ["La", 0.0055, 0.0767, 0.7506], ["O", 0.6294, 0.0841, 0.6663], ["O", 0.0152, 0.0459, 0.8625], ["Zn", 0.8878, 0.7654, 0.6171], ["O", 0.5111, 0.9281, 0.5885], ["Zn", 0.3629, 0.3592, 0.8399], ["Zn", 0.5427, 0.781, 0.7442], ["La", 0.142, 0.5947, 0.9001], ["La", 0.783, 0.2388, 0.8219], ["La", 0.4847, 0.5157, 0.9233], ["O", 0.9021, 0.3388, 0.4327], ["O", 0.3118, 0.8871, 0.628], ["La", 0.716, 0.9016, 0.8162], ["O", 0.9727, 0.8092, 0.5279], ["O", 0.5356, 0.6946, 0.531], ["La", 0.1166, 0.2245, 0.8369], ["O", 0.6685, 0.2406, 0.4559], ["O", 0.2853, 0.4617, 0.9481], ["O", 0.362, 0.2338, 0.6154], ["O", 0.2135, 0.0291, 0.9487], ["O", 0.4749, 0.4771, 0.8506], ["La", 0.7744, 0.0421, 0.4715], ["La", 0.1779, 0.8717, 0.6784], ["La", 0.6146, 0.1243, 0.9101], ["O", 0.6152, 0.6161, 0.4342], ["O", 0.8744, 0.3707, 0.9856], ["O", 0.4112, 0.8124, 0.7062], ["La", 0.0725, 0.5592, 0.6509]]}, "structure_after_r2scan": {"lattice_angstrom": [[11.115, 0.0, 0.0], [0.0, 11.115, 0.0], [0.0, 0.0, 33.955]], "sites_fractional": [["Ga", 0.0023, 0.0066, 0.4036], ["Ga", 0.2502, 0.2483, 0.4005], ["Ga", 0.9965, 0.461, 0.4173], ["Ga", 0.272, 0.7706, 0.408], ["Ga", 0.4898, 0.9688, 0.4074], ["Ga", 0.7497, 0.2934, 0.4169], ["Ga", 0.5074, 0.5209, 0.4064], ["Ga", 0.7214, 0.7287, 0.4167], ["P", 0.1219, 0.3734, 0.3667], ["As", 0.3865, 0.1207, 0.3669], ["P", 0.1274, 0.8769, 0.3691], ["As", 0.372, 0.6303, 0.3649], ["P", 0.6263, 0.3849, 0.3691], ["As", 0.855, 0.1291, 0.3709], ["P", 0.6268, 0.8622, 0.3683], ["As", 0.8802, 0.6192, 0.3778], ["Ga", 0.9972, 0.2429, 0.3275], ["Ga", 0.2458, 0.0021, 0.3265], ["Ga", 0.0004, 0.7447, 0.3301], ["Ga", 0.2443, 0.5001, 0.3262], ["Ga", 0.5112, 0.2544, 0.3271], ["Ga", 0.7418, 0.996, 0.3277], ["Ga", 0.506, 0.7495, 0.3255], ["Ga", 0.7531, 0.5067, 0.3293], ["P", 0.125, 0.125, 0.2864], ["As", 0.375, 0.375, 0.2864], ["P", 0.125, 0.625, 0.2864], ["As", 0.375, 0.875, 0.2864], ["P", 0.625, 0.125, 0.2864], ["As", 0.875, 0.375, 0.2864], ["P", 0.625, 0.625, 0.2864], ["As", 0.875, 0.875, 0.2864], ["Ga", 0.0044, 0.0, 0.2455], ["Ga", 0.2456, 0.25, 0.2455], ["Ga", 0.0044, 0.5, 0.2455], ["Ga", 0.2456, 0.75, 0.2455], ["Ga", 0.5044, 0.0, 0.2455], ["Ga", 0.7456, 0.25, 0.2455], ["Ga", 0.5044, 0.5, 0.2455], ["Ga", 0.7456, 0.75, 0.2455], ["P", 0.125, 0.375, 0.2046], ["As", 0.375, 0.125, 0.2046], ["P", 0.125, 0.875, 0.2046], ["As", 0.375, 0.625, 0.2046], ["P", 0.625, 0.375, 0.2046], ["As", 0.875, 0.125, 0.2046], ["P", 0.625, 0.875, 0.2046], ["As", 0.875, 0.625, 0.2046], ["Ga", 0.0044, 0.25, 0.1637], ["Ga", 0.2456, 0.0, 0.1637], ["Ga", 0.0044, 0.75, 0.1637], ["Ga", 0.2456, 0.5, 0.1637], ["Ga", 0.5044, 0.25, 0.1637], ["Ga", 0.7456, 0.0, 0.1637], ["Ga", 0.5044, 0.75, 0.1637], ["Ga", 0.7456, 0.5, 0.1637], ["P", 0.125, 0.125, 0.1228], ["As", 0.375, 0.375, 0.1228], ["P", 0.125, 0.625, 0.1228], ["As", 0.375, 0.875, 0.1228], ["P", 0.625, 0.125, 0.1228], ["As", 0.875, 0.375, 0.1228], ["P", 0.625, 0.625, 0.1228], ["As", 0.875, 0.875, 0.1228], ["Ga", 0.0047, 0.9987, 0.0818], ["Ga", 0.2443, 0.2528, 0.0817], ["Ga", 0.0012, 0.5025, 0.0814], ["Ga", 0.2481, 0.7478, 0.0815], ["Ga", 0.504, 0.0039, 0.0803], ["Ga", 0.7461, 0.247, 0.0804], ["Ga", 0.5015, 0.5022, 0.0817], ["Ga", 0.7449, 0.7517, 0.0812], ["P", 0.127, 0.3803, 0.0409], ["As", 0.3741, 0.1354, 0.0395], ["P", 0.1253, 0.8733, 0.0422], ["As", 0.3767, 0.625, 0.0389], ["P", 0.6197, 0.3765, 0.0418], ["As", 0.8747, 0.1155, 0.0392], ["P", 0.6285, 0.8787, 0.0395], ["As", 0.8695, 0.6255, 0.0403], ["Ga", 0.9877, 0.2663, 0.0042], ["Ga", 0.262, 0.9859, 0.0037], ["Ga", 0.0144, 0.739, 0.0015], ["Ga", 0.2251, 0.5241, 0.9984], ["Ga", 0.5158, 0.2498, 0.9976], ["Ga", 0.7298, 0.0123, 0.9947], ["Ga", 0.4919, 0.7711, 0.9998], ["Ga", 0.7515, 0.4824, 0.0008], ["La", 0.8254, 0.437, 0.5773], ["O", 0.2713, 0.5569, 0.6267], ["La", 0.3269, 0.8792, 0.9174], ["O", 0.8964, 0.8252, 0.797], ["O", 0.1003, 0.4064, 0.7073], ["O", 0.675, 0.9331, 0.5211], ["La", 0.5132, 0.2956, 0.6499], ["La", 0.358, 0.7256, 0.5873], ["O", 0.2686, 0.8678, 0.5384], ["O", 0.6787, 0.9024, 0.7407], ["O", 0.9175, 0.5918, 0.8951], ["O", 0.1674, 0.0988, 0.7936], ["O", 0.6684, 0.412, 0.6215], ["O", 0.4223, 0.0861, 0.523], ["O", 0.0344, 0.2237, 0.9538], ["La", 0.5193, 0.9035, 0.6586], ["O", 0.6073, 0.6346, 0.7236], ["O", 0.2449, 0.5934, 0.5419], ["La", 0.0917, 0.8896, 0.8354], ["O", 0.5486, 0.7183, 0.9521], ["O", 0.7094, 0.521, 0.9496], ["La", 0.3695, 0.6196, 0.6925], ["O", 0.0198, 0.0711, 0.6272], ["O", 0.9427, 0.5872, 0.7651], ["O", 0.739, 0.7654, 0.8648], ["O", 0.168, 0.6839, 0.7044], ["O", 0.0311, 0.4107, 0.6054], ["La", 0.8808, 0.4074, 0.7316], ["La", 0.6275, 0.1191, 0.7393], ["La", 0.8599, 0.6267, 0.8293], ["O", 0.2154, 0.6783, 0.4481], ["La", 0.8988, 0.3923, 0.9215], ["O", 0.149, 0.665, 0.8289], ["O", 0.9575, 0.9325, 0.7085], ["La", 0.4036, 0.0626, 0.83], ["La", 0.247, 0.406, 0.5738], ["O", 0.0353, 0.7842, 0.6352], ["O", 0.4118, 0.4487, 0.4457], ["La", 0.1381, 0.7339, 0.509], ["O", 0.9997, 0.0485, 0.4538], ["O", 0.5185, 0.8406, 0.8028], ["O", 0.3661, 0.5981, 0.7657], ["La", 0.538, 0.5277, 0.5049], ["La", 0.6839, 0.6085, 0.6538], ["O", 0.4334, 0.3958, 0.7028], ["O", 0.0924, 0.4566, 0.4625], ["O", 0.3432, 0.6716, 0.8977], ["O", 0.4481, 0.1722, 0.7684], ["O", 0.3039, 0.2325, 0.8665], ["O", 0.5538, 0.0296, 0.4524], ["O", 0.2965, 0.8903, 0.8443], ["O", 0.9289, 0.8172, 0.9642], ["O", 0.9124, 0.2048, 0.6955], ["La", 0.5541, 0.4753, 0.7642], ["O", 0.4249, 0.374, 0.5306], ["O", 0.2328, 0.3748, 0.7969], ["O", 0.6818, 0.3208, 0.7404], ["O", 0.7627, 0.9836, 0.9416], ["La", 0.3811, 0.6974, 0.8286], ["O", 0.1149, 0.6298, 0.9765], ["O", 0.4737, 0.2966, 0.9469], ["La", 0.2471, 0.2614, 0.9332], ["O", 0.8152, 0.9499, 0.5944], ["La", 0.9996, 0.001, 0.9335], ["La", 0.7736, 0.7395, 0.5254], ["Zn", 0.2523, 0.5076, 0.4531], ["O", 0.454, 0.0266, 0.897], ["O", 0.7475, 0.8183, 0.6612], ["La", 0.0526, 0.235, 0.4857], ["O", 0.3778, 0.8719, 0.4325], ["Zn", 0.6584, 0.9656, 0.5755], ["O", 0.6246, 0.1347, 0.9834], ["O", 0.8203, 0.6362, 0.5949], ["O", 0.7775, 0.8149, 0.458], ["O", 0.777, 0.2717, 0.8859], ["O", 0.9534, 0.293, 0.7898], ["O", 0.3713, 0.8746, 0.9857], ["O", 0.1461, 0.1821, 0.5452], ["O", 0.7977, 0.0933, 0.7804], ["O", 0.1727, 0.1175, 0.7031], ["O", 0.8674, 0.5717, 0.6852], ["La", 0.7628, 0.7342, 0.9306], ["O", 0.1111, 0.8379, 0.9007], ["La", 0.1494, 0.5598, 0.7665], ["La", 0.8459, 0.7636, 0.7287], ["O", 0.7392, 0.527, 0.5238], ["La", 0.8369, 0.0299, 0.6605], ["La", 0.2793, 0.2525, 0.7428], ["O", 0.6172, 0.1085, 0.8386], ["La", 0.3133, 0.0641, 0.5788], ["O", 0.2455, 0.2239, 0.452], ["La", 0.089, 0.2474, 0.656], ["La", 0.4647, 0.8958, 0.5014], ["La", 0.9927, 0.0168, 0.5609], ["La", 0.4534, 0.2285, 0.4786], ["O", 0.1019, 0.3899, 0.8925], ["O", 0.7266, 0.4801, 0.8048], ["O", 0.4967, 0.6976, 0.6401], ["O", 0.8875, 0.1441, 0.5209], ["La", 0.9887, 0.0969, 0.7524], ["O", 0.6095, 0.11, 0.6692], ["O", 0.0161, 0.0614, 0.8686], ["Zn", 0.8721, 0.7882, 0.6184], ["O", 0.502, 0.9513, 0.5909], ["Zn", 0.3447, 0.3808, 0.8403], ["Zn", 0.5354, 0.798, 0.7471], ["La", 0.1359, 0.6099, 0.9026], ["La", 0.754, 0.269, 0.8193], ["La", 0.4806, 0.5262, 0.9245], ["O", 0.8966, 0.3414, 0.4351], ["O", 0.3013, 0.9028, 0.6293], ["La", 0.7122, 0.9204, 0.8171], ["O", 0.9634, 0.8195, 0.532], ["O", 0.519, 0.709, 0.5343], ["La", 0.0958, 0.2431, 0.8394], ["O", 0.6657, 0.2454, 0.4597], ["O", 0.2855, 0.4671, 0.9512], ["O", 0.3289, 0.2505, 0.6181], ["O", 0.2091, 0.0394, 0.9547], ["O", 0.4618, 0.4921, 0.8524], ["La", 0.7659, 0.0441, 0.4729], ["La", 0.1607, 0.8963, 0.6783], ["La", 0.6195, 0.1353, 0.9124], ["O", 0.6074, 0.6186, 0.4366], ["O", 0.8723, 0.3755, 0.9888], ["O", 0.4059, 0.8308, 0.7089], ["La", 0.0619, 0.581, 0.6522]]}, "definitions": "The barrier for holes is the channel's valence edge less the insulator's, and that for electrons is the insulator's conduction edge less the channel's. By our own rule, the glass's valence edge passes over one filled level for every 20 anions, which in oxides usually puts it 0.2 to 0.7 eV under the highest, and with nitrogen can put it further. Its conduction edge passes over up to as many empty levels that are spread over fewer than ten atoms.", "run_times": ["r²SCAN and HSE06 on the channel's crystal in our DFT code (8 atoms): 49 s on 16 vCPUs (AMD EPYC).", "melt, quench and vibrations of the glass with PET-MAD, 6 runs (93 atoms): 1,707 to 2,538 s each on 4 vCPUs (AMD EPYC).", "r²SCAN relaxation of the glass in our DFT code, 6 runs (93 atoms): 210 to 1,555 s each on 16 vCPUs (AMD EPYC, Intel Xeon).", "levels of the glass in our DFT code, once with HSE06 and twice with dielectric-dependent PBE0, 6 runs (93 atoms): 296 to 939 s each on 16 vCPUs (AMD EPYC, Intel Xeon).", "melt and quench of the insulator on the channel with PET-MAD, 10 runs (215 atoms): 622 to 1,944 s each on 16 vCPUs (AMD EPYC, Intel Xeon).", "r²SCAN relaxation of the stack in our DFT code, 10 runs (215 atoms): 263 to 791 s each on 16 vCPUs (AMD EPYC, Intel Xeon)."]}